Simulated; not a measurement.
{"formula": "Rb2ZrW3O12", "space_group": "R-3m", "property": "relaxed structure and formation energy", "method": {"name": "r²SCAN", "program": "dft", "known_error": "On oxides and halides in our tests, it missed measured formation enthalpies by 0.07 eV per atom and volumes by 1% on average. Its competing phases and elements may have used any of our builds. Put on one zero, their energies agreed within 0.13 meV per atom in nine of ten, but about one magnetic run in fifty ended in another state."}, "notes": ["A learned potential took the relaxation's first steps, and DFT finished it. No distortion of lower symmetry was looked for, except any that an order of spins or orbitals brings, so the crystal may be unstable against one.", "The values with spin–orbit coupling rest on a further run, with no atom moved. All the others leave it out.", "The hull is built from a list of measured and predicted phases of these elements, in the same method. Most of those were relaxed by a learned potential and then loosely by DFT, which in a few left the potential's cell as it was.", "In our tests the cohesive energies of 22 transition metals missed by 0.4 eV per atom on average, and a compound carries its elements' errors in proportion.", "A label such as O1 counts that element's sites, in the structure's order.", "The formation energy is relative to bcc Rb, ω-Zr (lower in r²SCAN than its usual form), bcc W and O₂ molecules.", "The gap in r²SCAN is typically 20 to 30% too narrow, by our tests.", "With spin–orbit coupling a gap in r²SCAN is usually too narrow, so it needn't be nearer the real one than the gap without."], "structure": {"cell": {"a": 7.311, "c": 18.292}, "sites": [["Rb", "6c", 0, 0, 0.3689], ["Zr", "3a", 0, 0, 0], ["W", "9d", 0.5, 0, 0.5], ["O", "18h", 0.1229, 0.8771, 0.1835], ["O", "18h", 0.1334, 0.8666, 0.9334]], "relaxed_in": "r²SCAN", "before_relaxation": {"source": "a calculated one from the Alexandria database", "space_group": "R-3m", "cell": {"a": 7.434, "c": 18.555}, "sites": [["Rb", "6c", 0, 0, 0.3679], ["Zr", "3a", 0, 0, 0], ["W", "9d", 0.5, 0, 0.5], ["O", "18h", 0.1236, 0.8764, 0.184], ["O", "18h", 0.133, 0.867, 0.9337]]}}, "values": {"formation_energy_eV_per_atom": -2.588, "energy_above_hull_meV_per_atom": 20, "cohesive_energy_eV_per_atom": 6.21, "band_gap_eV": 3.0, "gap_is_direct": false, "least_direct_gap_eV": 3.04, "density_g_per_cm3": 5.92, "volume_Å3_per_atom": 15.68, "magnetic_order": "none", "formation_energy_with_spin_orbit_eV_per_atom": -2.579, "band_gap_with_spin_orbit_eV": 2.79, "least_direct_gap_with_spin_orbit_eV": 2.88, "dimensions_of_bonding": 3, "is_polar": false, "nearest_neighbours_Å": {"W–O": 1.88, "Zr–O": 2.08, "Rb–O": 3.15}, "neighbours": {"Rb": "18 O at 3.15 to 3.80 Å", "Zr": "6 O at 2.08 Å [ZrO₆ octahedron]", "W": "6 O (2 at 1.88 and 4 at 1.92 Å) [WO₆ octahedron]", "O1": "2 W at 1.92 Å (144° apart) and 1 Rb at 3.39 Å", "O2": "1 W at 1.88 Å, 1 Zr at 2.08 Å (W–O–Zr 139°) and 3 Rb (1 at 3.15 and 2 at 3.72 Å)"}, "shortest_distances_of_other_pairs_Å": {"W–W": 3.66, "Zr–W": 3.71}, "lowest_mixture_of_other_formulas": [{"formula": "Rb2W4O13", "space_group": "P1", "share_of_atoms": 0.528, "formation_energy_eV_per_atom": -2.375, "structure_is_by_analogy": true}, {"formula": "Rb2W2O7", "space_group": "P2_1/c", "share_of_atoms": 0.306, "formation_energy_eV_per_atom": -2.39, "structure_is_from": "the Materials Project"}, {"formula": "ZrO2", "space_group": "P2_1/c", "share_of_atoms": 0.167, "formation_energy_eV_per_atom": -3.742, "structure_is_from": "the Materials Project"}], "energy_above_that_mixture_meV_per_atom": 20}, "notes_on_the_results": {"notes": ["Through its 6 O, Zr shares corners with 6 W. Through its 6 O, W shares corners with 2 Zr and 4 W (W–O–W 144°). That count leaves out Rb.", "Another structure of this formula, one built by analogy with a form of Rb₂MnW₃O₁₂, in space group C2, lies 19 meV per atom below the crystal. That structure has a formation energy of −2.607 eV per atom and 16.0 Å³ per atom, and is listed with 18 atoms in its primitive cell. On its own mesh of k-points, that structure's gap is 3.4 eV in r²SCAN.", "No moments survive from a start with parallel spins.", "The band gap is indirect, from a point near k = (0.28, 0, 1.44) to Γ. The least direct gap lies at a point near k = (0.36, 0.36, 0). Here k is in the reciprocal axes of the conventional cell."]}, "run_times": {"relaxation_and_ground_state": ["The learned potential PET-MAD, first guess at the structure, which DFT may not use (18 atoms): 10 s on 4 vCPUs (AMD EPYC).", "r²SCAN single point, 3 runs (18 atoms): from 7 s (3×3×3 k-mesh) to 20 s (5×5×5 k-mesh) on 4 vCPUs (Intel Xeon), summing to 44 s.", "r²SCAN relaxation (18 atoms, 50 k-points, 6 steps): 26 s on 4 vCPUs (Intel Xeon).", "r²SCAN single point with band energies, 3 runs (18 atoms, 50 k-points): from 11 s (bands at 11 k-points) to 27 s (bands at 28 k-points) on 4 vCPUs (Intel Xeon), summing to 55 s.", "r²SCAN+SOC single point with band energies, 2 runs (18 atoms, 3×3×3 k-mesh): 17 s (with a search for the band edges over many further k-points) and 22 s (bands at 11 k-points) on 16 vCPUs (Intel Xeon).", "Together these used 19 vCPU-minutes."]}}